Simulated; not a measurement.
{"formula": "BaGaNbO5", "space_group": "C2/c", "property": "Seebeck coefficient against doping and temperature", "of": {"carriers": "holes"}, "method": {"name": "Boltzmann equation at a constant relaxation time, on HSE06's bands with spin–orbit coupling, as our own script fitted them to its levels and r²SCAN's", "program": "The DFT code and BoltzTraP2 26.3.1", "known_error": "In our only tests with gaps over 1 eV in r²SCAN, on three oxides and TiCoSb, whose gaps reach 2.2 eV, it fell short of all 14 measured coefficients, typically by a third."}, "notes": ["BoltzTraP2 interpolated the bands from 281 k-points that symmetry leaves distinct, and misses further points near the edges by about 1 meV.", "Each mass is that of one parabolic band with as many holes and the same conductivity or Seebeck coefficient.", "The values without an axis are for grains of all orientations side by side. In so low a symmetry the axes are the conductivity's principal ones, which are found anew at each doping and temperature.", "While one sign of carrier conducts, the coefficient depends on how the relaxation time changes with energy, and not on its length. The second set of values has scattering in proportion to the density of states, which in doped crystals missed measurements by more, nearly always falling short, and sometimes had the wrong sign.", "Doping only moves the Fermi level in the static crystal's bands, which is crude at 10²¹ per cm³. Phonon drag and polarons are left out, and whether the crystal can be so doped or so heated isn't calculated.", "The remaining notes are on the crystal's structure and ground state.", "In a wide-gap oxide of Ti, V, Nb, Ta, Mo or W, the gap in r²SCAN is typically 0 to 15% below the measured edge of absorption, by our tests."], "caution": "Some of these results are doubtful; see the notes after them.", "structure": {"cell": {"a": 7.077, "b": 9.462, "c": 7.559, "beta": 113.8}, "sites": [["Ba", "4e", 0, 0.3314, 0.25], ["Ga", "4e", 0, 0.6895, 0.25], ["Nb", "4a", 0, 0, 0], ["O", "4e", 0, 0.0541, 0.25], ["O", "8f", 0.089, 0.1971, 0.5991], ["O", "8f", 0.2073, 0.4323, 0.9064]], "relaxed_in": "r²SCAN", "starting_structure": "a calculated one from the Alexandria database"}, "values": {"net_doping_per_cm3": [1e+18, 1e+19, 1e+20, 1e+21], "seebeck_coefficient_microvolt_per_K": {"300 K": [709, 510, 313, 125], "600 K": [780, 582, 384, 190], "900 K": [829, 631, 433, 238]}, "seebeck_coefficient_with_scattering_by_density_of_states_microvolt_per_K": {"300 K": [662, 463, 268, 90], "600 K": [737, 539, 341, 147], "900 K": [784, 586, 388, 192]}, "seebeck_coefficient_by_axis_microvolt_per_K": {"best conducting": {"300 K": [711, 513, 316, 128], "600 K": [780, 581, 383, 188], "900 K": [823, 625, 427, 231]}, "second": {"300 K": [700, 502, 304, 118], "600 K": [782, 584, 386, 196], "900 K": [838, 640, 442, 249]}, "third": {"300 K": [723, 524, 326, 130], "600 K": [776, 578, 379, 181], "900 K": [826, 628, 430, 235]}}, "conductivity_over_relaxation_time_1e18_per_ohm_m_s": {"300 K": [0.0079, 0.079, 0.78, 7.0], "600 K": [0.0058, 0.058, 0.57, 5.2], "900 K": [0.0044, 0.044, 0.43, 4.0]}, "conductivity_over_relaxation_time_by_axis_1e18_per_ohm_m_s": {"best conducting": {"300 K": [0.011, 0.11, 1.1, 10], "600 K": [0.0081, 0.081, 0.8, 7.3], "900 K": [0.0061, 0.06, 0.6, 5.6]}, "second": {"300 K": [0.0089, 0.089, 0.87, 7.3], "600 K": [0.0062, 0.062, 0.62, 5.5], "900 K": [0.0049, 0.049, 0.48, 4.5]}, "third": {"300 K": [0.0039, 0.039, 0.4, 3.8], "600 K": [0.003, 0.03, 0.3, 2.7], "900 K": [0.0022, 0.022, 0.22, 2.0]}}, "fermi_level_below_the_valence_band_top_eV": {"300 K": [-0.15, -0.09, -0.03, 0.05], "600 K": [-0.36, -0.24, -0.12, 0.01], "900 K": [-0.6, -0.42, -0.24, -0.05]}, "conductivity_mass_in_electron_masses": {"300 K": [3.6, 3.6, 3.6, 4.0], "600 K": [4.9, 4.9, 4.9, 5.4], "900 K": [6.4, 6.4, 6.5, 7.0]}, "seebeck_mass_in_electron_masses": {"300 K": [5.3, 5.3, 5.3, 4.8], "600 K": [4.6, 4.6, 4.6, 4.4], "900 K": [4.5, 4.5, 4.5, 4.4]}, "highest_power_factor_over_relaxation_time_1e10_W_per_m_K2_s": {"300 K": 12, "600 K": 19, "900 K": 23}, "doping_at_that_power_factor_per_cm3": {"300 K": 5e+20, "600 K": 1e+21, "900 K": 1e+21}, "seebeck_coefficient_at_that_power_factor_microvolt_per_K": {"300 K": 173, "600 K": 190, "900 K": 238}, "gap_of_these_bands_eV": 4.43}, "ground_state": {"method": "r²SCAN", "program": "dft", "energy_above_hull_meV_per_atom": 33, "magnetic_order": "none"}, "notes_on_the_results": {"notes": ["The bands are r²SCAN's, corrected by a fit to HSE06's own levels at 38 k-points. Near the edges the fit misses a point that is left out of it by about 2 meV, on average.", "The bands have a gap of 4.43 eV, against a gap of 3.42 eV in r²SCAN with spin–orbit coupling.", "Within 0.3 eV of their top, the valence bands have maxima at a point near k = (0.35, 0.01, −0.1) (2 valleys), at a point near k = (0.53, 0, −0.6) (2 valleys, 0.11 eV lower), at a point near k = (0.49, 0.01, −0.43) (2 valleys, 0.15 eV lower), at Γ (one valley, 0.18 eV lower) and further off at other points. Here k is in the reciprocal axes of the conventional cell. Valleys with a barrier of under 15 meV between them count as one.", "The highest power factor is sought among the dopings of 10¹⁷ to 10²¹ per cm³ that give the coefficient the carriers' own sign, and leave the Fermi level within 0.5 eV of the gap. At 600 and 900 K it is still rising at one of those limits."]}, "run_times": {"this_property": ["r²SCAN+SOC single point with band energies, 7 runs (16 atoms, 45 k-points): from 16 s (bands at 8 k-points) to 30 s (bands at 55 k-points) on 16 vCPUs, summing to 2.6 min.", "Gaussian-process model of a hybrid's correction to the bands, 3 runs: 2 to 3 s each on 4 vCPUs (Intel Xeon), summing to 7 s.", "HSE06+SOC single point with band energies, 2 runs (16 atoms, 18 k-points, light settings): 55 s (bands at 12 k-points) and 81 s (bands at 18 k-points) on 16 vCPUs (AMD EPYC).", "BoltzTraP2, band interpolation and Boltzmann transport (16 atoms, 16 bands, 281 irreducible k-points): 7 s on 4 vCPUs (Intel Xeon).", "BoltzTraP2, band interpolation and search for valleys (16 atoms, 16 bands, 281 irreducible k-points): 3 s on 4 vCPUs (Intel Xeon).", "Together these used 78 vCPU-minutes."]}}